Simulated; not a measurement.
{"formula": "C10H4N2S6", "space_group": "P-1", "property": "effective masses", "method": {"name": "r²SCAN+rVV10 without spin–orbit coupling or phonons, as the bare bands' conductivity masses, averaged over each edge's carriers at 300 K", "program": "The DFT code and BoltzTraP2 26.3.1"}, "notes": ["A carrier's mass is the harmonic mean over directions.", "The distance to the next band is the least at one k-point, among the states within 0.1 eV of the edge.", "Values are capped at 50 mₑ. A heavier mass is only rough, and the interpolation's noise can make it far too light.", "Coordinates of k are in the reciprocal axes of the conventional cell."], "caution": "Some of these results are doubtful; see the notes after them.", "structure": {"cell": {"a": 6.77, "b": 7.315, "c": 13.372, "alpha": 76.23, "beta": 88.29, "gamma": 71.07}, "sites": [["C", "2i", 0.0071, 0.4521, 0.3093], ["C", "2i", 0.0255, 0.5507, 0.207], ["C", "2i", 0.0442, 0.2646, 0.9842], ["C", "2i", 0.1277, 0.1667, 0.0804], ["C", "2i", 0.1791, 0.9672, 0.272], ["C", "2i", 0.2133, 0.5662, 0.1732], ["C", "2i", 0.3192, 0.848, 0.472], ["C", "2i", 0.3698, 0.9782, 0.2451], ["C", "2i", 0.3976, 0.4909, 0.2361], ["C", "2i", 0.467, 0.2564, 0.5626], ["H", "2i", 0.293, 0.7674, 0.5482], ["H", "2i", 0.3005, 1.0004, 0.4748], ["H", "2i", 0.3433, 0.2774, 0.5059], ["H", "2i", 0.4558, 0.4015, 0.5745], ["N", "2i", 0.0045, 0.3663, 0.3939], ["N", "2i", 0.4468, 0.5691, 0.7145], ["S", "2i", 0.0269, 0.9102, 0.822], ["S", "2i", 0.1072, 0.8536, 0.3908], ["S", "2i", 0.1862, 0.3495, 0.8817], ["S", "2i", 0.2246, 0.6809, 0.0445], ["S", "2i", 0.3905, 0.1081, 0.1184], ["S", "2i", 0.3966, 0.1122, 0.6798]], "relaxed_in": "r²SCAN+rVV10", "starting_structure": "a measured one from the Crystallography Open Database"}, "values": {"electron_mass_mₑ": 9.7, "electron_masses_by_direction_mₑ": {"at 2° from c": 3.7, "at 6° from the normal to the bc plane": 31, "at 13° from b": "over 50"}, "electron_density_of_states_mass_mₑ": 11, "effective_density_of_conduction_states_at_300_K_per_cm3": 8.8e+20, "conduction_bottom_at": "near k = (−0.44, 0.19, 0.44)", "distance_to_the_next_conduction_band_eV": 0.17, "hole_mass_mₑ": 3.5, "hole_masses_by_direction_mₑ": {"at 29° from [10−1]": 2.1, "at 11° from [1−11]": 4.5, "at 17° from b": 6.2}, "hole_density_of_states_mass_mₑ": 4.2, "effective_density_of_valence_states_at_300_K_per_cm3": 2.2e+20, "valence_top_at": "zone-boundary point k = (0.5, 0.5, 0.5)", "distance_to_the_next_valence_band_eV": 0.19}, "ground_state": {"method": "r²SCAN+rVV10", "program": "dft", "energy_above_hull_meV_per_atom": 381, "magnetic_order": "none"}, "notes_on_the_results": {"notes": ["Electrons, whose edge lies at a point near k = (−0.44, 0.19, 0.44): 3.73 mₑ at 2° from c, 31.1 at 6° from the normal to the bc plane and 120 at 13° from b, with a harmonic mean of 9.72. Their density-of-states mass, with all bands and valleys, is 10.7 mₑ. At the edge's own wavevector, the next band lies 0.28 eV higher. Among the states within 0.1 eV of the edge, that vertical distance falls to about 0.17 eV.", "HSE06 puts the conduction bottom at zone-boundary point k = (0.5, 0.5, 0.5), so the electrons' masses may differ from these.", "The gap of these bands, 0.46 eV, is well under HSE06's with spin–orbit coupling, 1.10, so their edges may be other states than the real ones, or have other shapes.", "The remaining notes are on the crystal's structure and ground state.", "Its volume ends 6% smaller than in the measured structure from which it began. The calculation leaves out thermal and zero-point expansion.", "In r²SCAN+rVV10, a gap as narrow as this crystal's is often half the real one, or less."], "on_the_method": {"known_error": "We have no test on crystals of molecules or on bands as narrow as its electrons' and holes', whose masses depend strongly on the functional, and whose real carriers often hop as small polarons."}}, "run_times": {"this_property": ["r²SCAN+rVV10 single point with band energies, 6 runs (44 atoms, 50 k-points): from 14 s (bands at 2 k-points) to 62 s (bands at 320 k-points) on 16 vCPUs (AMD EPYC), summing to 3.9 min.", "BoltzTraP2, band interpolation and Boltzmann transport (44 atoms, 4 bands, 517 irreducible k-points): 4 s on 4 vCPUs (Intel Xeon).", "Together these used 62 vCPU-minutes."]}}